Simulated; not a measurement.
{"formula": "Zn2Ga2Sn", "space_group": "I4/mmm", "property": "relaxed structure and formation energy", "method": {"name": "r²SCAN", "program": "dft", "known_error": "On alloys and other crystals with few anions or none in our tests, it missed measured formation enthalpies by 0.05 eV per atom and volumes by 1.5% on average. Its competing phases and elements may have used any of our builds. Put on one zero, their energies agreed within 0.13 meV per atom in nine of ten, but about one magnetic run in fifty ended in another state."}, "notes": ["A learned potential took the relaxation's first steps, and DFT finished it. No distortion of lower symmetry was looked for, except any that an order of spins or orbitals brings, so the crystal may be unstable against one.", "The values with spin–orbit coupling rest on a further run, with no atom moved. All the others leave it out.", "The hull is built from a list of measured and predicted phases of these elements, in the same method. Most of those were relaxed by a learned potential and then loosely by DFT, which in a few left the potential's cell as it was.", "The states at the Fermi level are averaged over about 0.1 eV.", "The formation energy is relative to hcp Zn, α-Ga and grey Sn.", "Our list of phases has no other structure of this formula, so none was compared.", "r²SCAN puts grey tin, the reference for Sn, about 0.1 eV per atom too far below white tin, the metal (against the real difference in Mehl et al., arXiv:2010.07168). So a metal's formation energy can be about 0.1 eV too high for each Sn atom, as our fit to measured intermetallics also finds, with a wide scatter. That changes its energy above the hull only where elemental Sn is a competing phase."], "values": {"formation_energy_eV_per_atom": 0.113, "energy_above_hull_meV_per_atom": 113, "cohesive_energy_eV_per_atom": 2.26, "band_gap_eV": 0.0, "states_at_fermi_level_per_eV_per_atom": 0.31, "unenhanced_sommerfeld_coefficient_mJ_per_K2_per_mol_of_atoms": 0.73, "density_g_per_cm3": 6.84, "volume_Å3_per_atom": 18.89, "magnetic_order": "none", "formation_energy_with_spin_orbit_eV_per_atom": 0.115, "band_gap_with_spin_orbit_eV": 0.0, "states_at_fermi_level_with_spin_orbit_per_eV_per_atom": 0.31, "dimensions_of_bonding": 3, "is_polar": false, "nearest_neighbours_Å": {"Ga–Ga": 2.5, "Zn–Ga": 2.6, "Ga–Sn": 3.13}, "neighbours": {"Zn": "4 Ga at 2.60 Å and 4 Zn at 2.87 Å", "Ga": "1 Ga at 2.50 Å, 4 Zn at 2.60 Å and 4 Sn at 3.13 Å", "Sn": "8 Ga at 3.13 Å"}, "shortest_distances_of_other_pairs_Å": {"Zn–Sn": 3.52}, "lowest_mixture_of_other_formulas": [{"formula": "Ga", "share_of_atoms": 0.4}, {"formula": "Zn", "share_of_atoms": 0.4}, {"formula": "Sn", "share_of_atoms": 0.2}], "energy_above_that_mixture_meV_per_atom": 113}, "structure": {"cell": {"a": 4.054, "c": 11.493}, "sites": [["Zn", "4d", 0, 0.5, 0.25], ["Ga", "4e", 0, 0, 0.3911], ["Sn", "2a", 0, 0, 0]], "relaxed_in": "r²SCAN", "before_relaxation": {"source": "a calculated one from the Alexandria database", "space_group": "I4/mmm", "cell": {"a": 4.121, "c": 11.585}, "sites": [["Zn", "4d", 0, 0.5, 0.25], ["Ga", "4e", 0, 0, 0.3911], ["Sn", "2a", 0, 0, 0]]}}, "notes_on_the_results": {"notes": ["No lower state came from starting with parallel or opposed spins."]}, "run_times": {"relaxation_and_ground_state": ["The learned potential PET-MAD, first guess at the structure, which DFT may not use (5 atoms): 10 s on 4 vCPUs (AMD EPYC).", "r²SCAN single point, 9 runs: from 5 s (5 atoms, 400 k-points, light settings) to 12 s (10 atoms, 200 k-points, spin-polarised, light settings) on 4 vCPUs, summing to 63 s.", "r²SCAN single point (10 atoms, 288 k-points, spin-polarised, light settings): 15 s on 16 vCPUs (Intel Xeon).", "r²SCAN relaxation, 2 runs (5 atoms, 6 steps): 10 s (400 k-points) and 17 s (864 k-points) on 4 vCPUs (Intel Xeon).", "r²SCAN single point with band energies (5 atoms, 512 k-points, bands at 187 k-points): 10 s on 4 vCPUs (AMD EPYC).", "r²SCAN single point with density of states (5 atoms, 243 k-points, 1,944-point k-mesh for the density of states): 6 s on 4 vCPUs (AMD EPYC).", "r²SCAN+SOC single point with density of states (5 atoms, 243 k-points, 1,944-point k-mesh for the density of states): 8 s on 16 vCPUs (AMD EPYC).", "Together these used 14 vCPU-minutes."]}}